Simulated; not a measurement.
{"formula": "Zr2PtAu3", "space_group": "P4mm", "property": "orbital make-up of the electronic states", "method": {"name": "r²SCAN, with Löwdin's projections of the states", "program": "our DFT code", "known_error": "In our tests on 61 crystals, our DFT code and VASP agreed within 0.05 eV on a centre and 1 point on a share nine times in ten, but another choice of orbitals often changes a share by 10 to 60% of itself, and typically moves a centre by 0.1 eV, or by 0.3 for an early metal's d and 0.7 for a metal's p."}, "notes": ["Our DFT code projects the states on free atoms' orbitals, made orthogonal by Löwdin's method, and our own script averages over energy, so counts and shares are approximate.", "A shell's centre is the mean energy of the middle 80% of its filled states, over all its element's atoms, and its marks are the means around their 10% and 90% points. Its count includes its share of the bonds, so a formally empty shell has one too.", "Energies are from the Fermi level, and states are counted down to −12 eV, or −17 for Zr 4d. A shell may have gaps between its marks, so its centre is a mean and needn't be a level. Weight in a distant band can pull a mark far out, and the centre too.", "Densities of states are of both spins, and are converged to about 5%, except beside narrow peaks and in dips. Those at the Fermi level are averaged over about 0.1 eV, so beside a steep edge they take in its tail.", "The rest of the states lies in shells that aren't named, such as most elements' outer s, or in no orbital, as between the atoms. Most metals' empty p shells aren't projected on, so their neighbours' counts and shares take in part of that weight.", "These states are calculated without spin–orbit coupling, which would split Au 5d and Pt 5d."], "structure": {"cell": {"a": 3.557, "c": 8.715}, "sites": [["Zr", "1a", 0, 0, 0], ["Zr", "1b", 0.5, 0.5, 0.4867], ["Pt", "1a", 0, 0, 0.3339], ["Au", "1a", 0, 0, 0.663], ["Au", "1b", 0.5, 0.5, 0.1621], ["Au", "1b", 0.5, 0.5, 0.8288]], "relaxed_in": "r²SCAN", "starting_structure": "a calculated one from the Open Quantum Materials Database"}, "values": {"filled_shells": {"Zr 4d": {"electrons_per_atom": 3.1, "centre_eV": -3.12, "lower_mark_eV": -6.6, "upper_mark_eV": -0.5}, "Pt 5d": {"electrons_per_atom": 9.0, "centre_eV": -3.49, "lower_mark_eV": -5.8, "upper_mark_eV": -2.2}, "Au 5d": {"electrons_per_atom": 9.5, "centre_eV": -5.38, "lower_mark_eV": -6.7, "upper_mark_eV": -3.6}}, "states_at_the_fermi_level_per_eV_per_atom": 0.33, "mean_states_per_eV_per_atom_in_ranges_from_the_fermi_level": {"−1.5 to 0 eV": 0.37, "−0.3 to 0 eV": 0.38, "0 to 0.3 eV": 0.38, "0 to 1.5 eV": 0.65}, "shares_at_the_fermi_level_percent": {"Zr 4d": 63, "Au 5d": 7, "Pt 5d": 5, "the rest": 25}, "states_at_the_fermi_level_per_eV_per_atom_of_its_element": {"Zr 4d": 0.63, "Pt 5d": 0.094, "Au 5d": 0.046}}, "ground_state": {"method": "r²SCAN", "program": "our DFT code", "energy_above_hull_meV_per_atom": 0, "magnetic_order": "none"}, "notes_on_the_results": {"notes": ["Within 1.5 eV of the Fermi level the density of states, per eV and atom and averaged over about 0.1 eV, is highest (1.18) at the upper end of that range. Within 1.5 eV of the Fermi level it is lowest (0.29) at +0.35 eV."]}, "run_times": {"this_property": ["Our DFT code, r²SCAN single point with density of states (6 atoms, 400 k-points, 2,592-point k-mesh for the density of states): 58 s on 4 vCPUs (AMD EPYC)."]}}